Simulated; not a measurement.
{"formula": "LiBaUTe3", "space_group": "Cmcm", "property": "electric field gradients and quadrupole couplings", "method": {"name": "r²SCAN+rVV10", "program": "dft", "known_error": "In our tests on 74 crystals, none a known magnet or with a U, 83 quadrupole couplings lay typically 10% from the measured ones, but small ones can be far off, and in four salts with nearly degenerate d orbitals Fe's Mössbauer splittings were mostly 1.6 to 3 times too large."}, "notes": ["The gradients are for atoms at rest. Vzz is the tensor's principal value of largest size. A coupling is the size of eQVzz/h, for the isotope's tabulated quadrupole moment Q (Stone, IAEA, INDC(NDS)-0833, 2021). A site's number counts its element's sites in the structure's order.", "Spin–orbit coupling is left out, which can move the gradients at and beside U and Te. In our tests it moved some heavy elements' by next to nothing, and Bi's in Bi₂Se₃ by over half.", "The gradients are those of the magnetic state, whose order, uneven filling of the orbitals or slight distortion can give a site a gradient or an asymmetry that the structure's symmetry forbids. Where it makes a site's atoms differ, the largest is given. An NQR line leaves out the hyperfine field of that order, which would split it.", "The remaining notes are on the crystal's structure and ground state.", "A partly filled 5f shell has several states in r²SCAN, and a calculation can end in one that is up to 0.1 eV per atom above the lowest, with another gap and another ranking of the magnetic orders. In our tests, r²SCAN's volumes for metals with moments on uranium ran from 4% too small to 7% too large.", "DFT can miss strong correlation in the 5f bands of uranium, so the real states at the Fermi level may be quite different.", "r²SCAN+rVV10 can give a metal moments that are too large, or that the real one lacks, and can choose the wrong order."], "caution": "Some of these results are doubtful; see the notes after them.", "values": {"sites": {"Li": {"Vzz_1e21_V_per_m2": -0.03}, "Ba": {"Vzz_1e21_V_per_m2": -3.15, "asymmetry": 0.43, "isotope": "137Ba", "quadrupole_coupling_size_MHz": 18.0, "highest_NQR_line_MHz": 9.28}, "U": {"Vzz_1e21_V_per_m2": null}, "Te1": {"Vzz_1e21_V_per_m2": -4.53, "asymmetry": 0.38}, "Te2": {"Vzz_1e21_V_per_m2": 3.32, "asymmetry": 0.54}}}, "structure": {"cell": {"a": 4.599, "b": 14.899, "c": 11.704}, "sites": [["Li", "4c", 0, 0.4727, 0.25], ["Ba", "4c", 0, 0.7506, 0.25], ["U", "4a", 0, 0, 0], ["Te", "4c", 0, 0.0759, 0.25], ["Te", "8f", 0, 0.3611, 0.0623]], "relaxed_in": "r²SCAN+rVV10", "starting_structure": "a calculated one from the Open Quantum Materials Database"}, "ground_state": {"method": "r²SCAN+rVV10", "program": "dft", "energy_above_hull_meV_per_atom": 0, "magnetic_order": "ferromagnetic", "kind_of_order_is_decided_in_this_method": false}, "notes_on_the_results": {"notes": ["In 10²¹ V/m², Vzz comes out as −3.11 (asymmetry 0.48) at U. That isn't given as a value, since the f shell may be partly filled, and this calculation can't be relied on for which of its orbitals are filled.", "At Ba, Te1 and Te2, a coarser mesh of k-points may change the gradient by up to a quarter, or by 0.04 × 10²¹ V/m² where it is small.", "At Li the asymmetry comes out as 0.14, with Vzz along c, and 7Li's coupling and highest NQR line as 0.033 and 0.016 MHz. Only Vzz is given as a value, and it shows only that the gradient is near zero, since in a metal so small a one may be mostly the k-mesh's noise.", "The remaining notes are on the crystal's structure and ground state.", "The ground state's moments on uranium are the spins alone, without the orbital moments that spin–orbit coupling brings. The real moments on uranium, and their order, may be quite different, and in many such metals they vanish.", "The magnetic order is undecided, since the lowest states are too close to rank with confidence.", "The ground state's bands, in r²SCAN+rVV10, touch or overlap only slightly, and that functional can close a real gap.", "Spin–orbit coupling takes the ground state's density of states at the Fermi level from 0.04 to 0.00 per eV per atom."]}, "run_times": {"this_property": ["r²SCAN+rVV10 single point with electric field gradients, 2 runs (12 atoms, spin-polarised): 3.1 min (288 k-points) and 3.6 min (576 k-points) on 16 vCPUs."]}}